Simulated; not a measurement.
{"formula": "Y9Al5S21", "space_group": "R3", "property": "band gap under pressure", "method": {"name": "r²SCAN, from cells of slightly less and more volume with the shape and atoms relaxed, at 0 K", "program": "dft", "known_error": "In our tests of r²SCAN on nine mostly stiff crystals without moments, the gap's dE/d ln V was on average 1.0 eV from the measured one and its dE/dP 7 meV per GPa, though a soft crystal's error per GPa can be many times that."}, "notes": ["The remaining notes are on the crystal's structure and ground state.", "The gap in r²SCAN is typically 20 to 30% too narrow, by our tests."], "caution": "Some of these results are doubtful; see the notes after them.", "values": {"gap_slope_with_pressure_meV_per_GPa": -2.9, "gap_slope_with_log_volume_eV": 0.19, "least_direct_gap_slope_with_log_volume_eV": null, "hydrostatic_bulk_modulus_GPa": 66.4}, "structure": {"cell": {"a": 16.695, "c": 18.307}, "sites": [["Y", "9b", 0.0202, 0.8254, 0], ["Y", "9b", 0.0244, 0.8196, 0.3226], ["Y", "9b", 0.0294, 0.826, 0.6604], ["Y", "9b", 0.1531, 0.4622, 0.4886], ["Y", "9b", 0.1565, 0.466, 0.8291], ["Y", "9b", 0.1611, 0.4689, 0.1654], ["Al", "3a", 0, 0, 0.212], ["Al", "3a", 0, 0, 0.3939], ["Al", "3a", 0, 0, 0.7108], ["Al", "3a", 0, 0, 0.8933], ["Al", "9b", 0.0014, 0.3383, 0.6864], ["Al", "9b", 0.0043, 0.6682, 0.5197], ["S", "9b", 0.0002, 0.3347, 0.8982], ["S", "9b", 0.001, 0.6689, 0.7315], ["S", "9b", 0.0103, 0.4598, 0.4033], ["S", "9b", 0.0105, 0.886, 0.4574], ["S", "9b", 0.0112, 0.8921, 0.7965], ["S", "9b", 0.0129, 0.8847, 0.1438], ["S", "9b", 0.0184, 0.4659, 0.74], ["S", "9b", 0.0238, 0.4625, 0.0708], ["S", "9b", 0.119, 0.0113, 0.2976], ["S", "9b", 0.1235, 0.0086, 0.9571], ["S", "9b", 0.1252, 0.7824, 0.9066], ["S", "9b", 0.1293, 0.0151, 0.6427], ["S", "9b", 0.1292, 0.7723, 0.2376], ["S", "9b", 0.1331, 0.7816, 0.5699]], "relaxed_in": "r²SCAN", "starting_structure": "a calculated one from the Materials Project"}, "ground_state": {"method": "r²SCAN", "program": "dft", "energy_above_hull_meV_per_atom": 7, "band_gap_eV": 2.84, "magnetic_order": "none"}, "notes_on_the_results": {"notes": ["With 2% less and more volume (steps of 0.02 in ln V), and the shape and atoms relaxed, the pressure changes by +1.39 and −1.27 GPa, which is a bulk modulus of 66.4 GPa. Each 1% of volume changes a by 0.34% and c by 0.33%.", "The r²SCAN gap changes by −4 meV when squeezed and by +3 meV when stretched, so dE/d ln V is 0.19 eV and dE/dP is −2.9 meV per GPa.", "The least direct gap is given no slope, since the cell folds the bands of a smaller one.", "A slope of under 1 eV in the volume is within the method's error, so even its sign is unsure."]}, "run_times": {"this_property": ["r²SCAN relaxation in a fixed cell, 5 runs (70 atoms, 32 k-points): from 37 s (3 steps) to 3.4 min (6 steps) on 16 vCPUs, summing to 10 min.", "r²SCAN single point with band energies, 3 runs (70 atoms, 2×2×2 k-mesh, bands at 32 k-points): 95 s to 2.6 min each on 16 vCPUs (Intel Xeon), summing to 5.8 min.", "Together these used 4.3 vCPU-hours."]}}